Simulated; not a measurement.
{"formula": "Sn5TeS4", "space_group": "C2/m", "property": "plasma frequency and Fermi velocity", "method": {"name": "r²SCAN+rVV10", "program": "The DFT code and BoltzTraP2 26.3.1", "known_error": "In our tests on 28 metals, its plasma frequencies missed the measured ones by 13% in the median and were mostly too high, most of all in the magnets Fe and FeSn, at 1.7 and 2.6 times the measured."}, "caution": "Some of these results are doubtful; see the notes after them.", "structure": {"cell": {"a": 13.738, "b": 4.16, "c": 10.277, "beta": 119.19}, "sites": [["Sn", "2a", 0, 0, 0], ["Sn", "4i", 0.2042, 0, 0.813], ["Sn", "4i", 0.3915, 0, 0.6186], ["Te", "2c", 0, 0, 0.5], ["S", "4i", 0.2033, 0, 0.2788], ["S", "4i", 0.4175, 0, 0.1174]], "relaxed_in": "r²SCAN+rVV10", "starting_structure": "a calculated one from the Alexandria database"}, "values": {"plasma_frequency_eV": null, "rms_fermi_velocity_1e5_m_per_s": null, "resistivity_times_mean_free_path_1e-16_ohm_m2": null}, "ground_state": {"method": "r²SCAN+rVV10", "program": "dft", "energy_above_hull_meV_per_atom": 90, "magnetic_order": "none"}, "notes_on_the_results": {"notes": ["The sums over the Fermi surface are at 300 K, without spin–orbit coupling. The plasma frequency is Drude's, unscreened. All electrons are taken to have one mean free path λ, which isn't calculated. Correlations that make electrons heavier are left out. The figures below failed a check, so they are only a guide, and aren't given as values.", "The plasma frequency is 0.50 eV at 17° from a, 0.42 at 17° from the normal to the ab plane and 0.41 along b, with a root mean square of 0.45. The root-mean-square velocity is 5.02 × 10⁵ m/s. On their own k-mesh, these sums have 0.008 states per eV and atom at the Fermi level.", "The resistivity times λ is 1100 × 10⁻¹⁶ Ω m² at 5° from [10−1], 1400 at 20° from the normal to the ab plane and 1500 along b, with a harmonic mean of 1300. A product of over 999 isn't given as a value, since it is only rough, and the k-mesh's noise can make it far too low.", "With under 0.02 states per eV and atom at the Fermi level the sums are unsure, since the k-meshes may miss or misjudge such small pockets of carriers. The valence and conduction bands overlap by next to nothing, if at all, so the number of carriers depends strongly on the temperature.", "These figures aren't settled: between the two densest k-meshes that were used, the lowest, the middle and the highest plasma frequency differ by 0.04, 0.04 and 0.05 eV, and their root mean square by 10%.", "A check of the slopes at some points suggests that the interpolation makes the plasma frequency about 4% too low.", "The remaining notes are on the crystal's structure and ground state.", "The ground state's bands, in r²SCAN+rVV10, touch or overlap only slightly, and that functional can close a real gap."]}, "run_times": {"this_property": ["r²SCAN+rVV10 single point with band energies, 18 runs (10 atoms, 108 k-points): from 11 s (bands at 85 k-points) to 55 s (bands at 2,347 k-points) on 16 vCPUs (AMD EPYC), summing to 9.5 min.", "BoltzTraP2, band interpolation and Boltzmann transport, 4 runs (10 atoms, 2 bands): from 3 s (85 irreducible k-points) to 14 s (1,667 irreducible k-points) on 4 vCPUs (Intel Xeon), summing to 24 s.", "BoltzTraP2, band interpolation and Boltzmann transport, 2 runs (10 atoms, 2 bands): 56 s (4,912 irreducible k-points) and 11 min (14,080 irreducible k-points) on 32 vCPUs (AMD EPYC).", "Together these used 8.9 vCPU-hours."]}}